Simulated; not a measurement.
{"formula": "Tl3Cd2VF9", "space_group": "P-3m1", "property": "orbital make-up of the electronic states", "method": {"name": "r²SCAN+U (U = 1 eV on V), with Löwdin's projections of the states", "program": "our DFT code", "known_error": "In our tests on eleven compounds of Cr to Ni, VASP's U, which acts on other orbitals than our DFT code's, gave the d states 1 to 9 points more of the valence edge, in one made the lowest empty state another band's, and moved the d states' centre up by up to 0.4 eV and the anion's p down by up to 0.6 in the five where those were compared, while another choice of orbitals often changes a share by 10 to 60% of itself."}, "notes": ["Our DFT code projects the states on free atoms' orbitals, made orthogonal by Löwdin's method, and our own script averages over energy, so counts and shares are approximate.", "A shell's centre is the mean energy of the middle 80% of its filled states, over all its element's atoms, and its marks are the means around their 10% and 90% points. Its count includes its share of the bonds, so a formally empty shell has one too.", "What a shell has below the lowest energy that is counted, as in the 2s bands of N, O and F, is left out, so its count can be short.", "In our tests against measurement (in arXiv:1505.05245 and arXiv:2007.11150), r²SCAN put the d states of Zn and Cd 1.6 to 3.2 eV too high.", "Energies are from the valence-band top, and states are counted down to −12 eV, or −17 for Tl 6s and Cd 4d. A shell may have gaps between its marks, so its centre is a mean and needn't be a level. Weight in a distant band can pull a mark far out, and the centre too.", "The U lowers the filled states of the shell that it acts on and raises the empty ones, so these figures depend on its size.", "The shares of the highest filled and the lowest empty state are means over any states that are degenerate with them. Those within 0.3 eV can differ, since a flatter band nearby can outweigh that state.", "The rest of the states lies in shells that aren't named, such as most elements' outer s, or in no orbital, as between the atoms. Most metals' empty p shells aren't projected on, so their neighbours' counts and shares take in part of that weight.", "These states are calculated without spin–orbit coupling, which would split Tl 6p, and could mix or swap the make-up of the band edges.", "The remaining notes are on the crystal's structure and ground state.", "The ground state's two gaps alone don't show whether spin–orbit coupling has inverted the bands.", "In our tests on five chlorides and bromides, the gap in r²SCAN with a U was up to 1.5 eV too narrow. We have tested no fluoride, whose gap may be several eV too narrow.", "With spin–orbit coupling a gap in r²SCAN+U is usually too narrow, unless the bands are inverted, so it needn't be nearer the real one than the gap without.", "r²SCAN+U can choose the wrong magnetic order, or give one to a crystal that really has none."], "caution": "The crystal's structure or ground state is in some doubt; see the notes after the results.", "structure": {"cell": {"a": 6.128, "c": 7.504}, "sites": [["Tl", "1a", 0, 0, 0], ["Tl", "2d", "1/3", "2/3", 0.3334], ["Cd", "2d", "1/3", "2/3", 0.8245], ["V", "1b", 0, 0, 0.5], ["F", "3e", 0.5, 0, 0], ["F", "6i", 0.1611, 0.8389, 0.6584]], "relaxed_in": "r²SCAN+U (U = 1 eV on V)", "starting_structure": "a calculated one from the Alexandria database"}, "values": {"filled_shells": {"Tl 6s": {"electrons_per_atom": 1.9, "centre_eV": -5.62, "lower_mark_eV": -7.6, "upper_mark_eV": -4.0}, "Tl 6p": {"electrons_per_atom": 0.4, "centre_eV": -6.31, "lower_mark_eV": -7.9, "upper_mark_eV": -5.1}, "Cd 4d": {"electrons_per_atom": 9.9, "centre_eV": -9.01, "lower_mark_eV": -9.8, "upper_mark_eV": -6.1}, "V 3d": {"electrons_per_atom": 3.4, "centre_eV": -0.69, "lower_mark_eV": -6.5, "upper_mark_eV": 0.0}, "F 2p": {"electrons_per_atom": 5.7, "centre_eV": -5.98, "lower_mark_eV": -8.0, "upper_mark_eV": -4.8}}, "shares_within_0.3_eV_of_the_valence_band_top_percent": {"V 3d": 91, "F 2p": 8, "Tl 6p": 1}, "shares_within_0.3_eV_of_the_conduction_band_bottom_percent": {"Tl 6p": 64, "F 2p": 8, "V 3d": 4, "Tl 6s": 1, "the rest": 23}, "shares_of_the_highest_filled_state_percent": {"V 3d": 91, "F 2p": 9}, "shares_of_the_lowest_empty_state_percent": {"Tl 6p": 65, "F 2p": 7, "V 3d": 5, "the rest": 23}, "other_spins_edge_below_the_valence_band_top_eV": 3.9, "other_spins_edge_above_the_conduction_band_bottom_eV": 0.05, "top_and_bottom_have_opposite_spins": false}, "ground_state": {"method": "r²SCAN+U", "program": "our DFT code", "energy_above_hull_meV_per_atom": 23, "magnetic_order": "ferromagnetic", "kind_of_order_is_decided_in_this_method": false}, "notes_on_the_results": {"notes": ["The remaining notes are on the crystal's structure and ground state.", "The magnetic order is undecided, since the lowest states are too close to rank with confidence."]}, "run_times": {"this_property": ["Our DFT code, r²SCAN+U single point with density of states (15 atoms, 144 k-points, 968-point k-mesh for the density of states, spin-polarised): 77 s on 16 vCPUs (Intel Xeon)."]}}